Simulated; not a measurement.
{"what": "the Ge 2p XPS line, atom by atom", "series": ["the Ge 2p line in this stack, by the atom's bonds and depth, with typical atoms of the commonest and the most unlike bondings", "the Ge 2p line of a film, from that of the Ge beside it, by the film", "the Ge 2p line of Ge in each bonding at an interface, from that of the Ge there, by the stack"], "stack": "GeO₂ on Ge(110)", "model": "The clean cell has 202 atoms and is 11.4 × 12.0 Å in the plane. It repeats 16 Å of Ge and 12 Å of amorphous GeO₂, with no vacuum. In the plane the Ge has r²SCAN's lattice constant (a = 5.677 Å). The film is one small, fully bonded network of about 3.7 g/cm³, which stands in for the glass. The channel's atoms with one, two and three bonds to O number 10, 0 and 1 at interface 1, and 10, 0 and 1 at interface 2. The cell is one of 48 networks that were annealed by switching bonds under a model of springs, with four H atoms on chosen sorts of site. The learned potential PET-MAD relaxed the lowest, and r²SCAN chose among eight for a low energy, a clean gap, a small field in the channel and a usual density. The cell was aged until 47 anneals and pushes with PET-MAD proposed nothing that r²SCAN put 0.01 eV lower. r²SCAN then relaxed its atoms and its period. A real interface has many local structures, and this is only one.", "method": "XPS binding energies by ΔSCF in VASP 6.6.1, with plane waves to 420 eV and PAW potentials, in the screened hybrid HSE06, the meta-GGA r²SCAN and the GGA PBEsol, each self-consistent. A binding energy is the total energy with one core electron taken from one atom, less the ground state's, with the atoms held. The valence electrons relax about the hole. The hole is spherical and has no spin, and the other core electrons are frozen, so there are no multiplets, spin–orbit splittings, satellites or widths. The structures were relaxed beforehand in our DFT code's HSE06. The runs have the one k-point (¼, ¼, ¼). The electron leaves the cell, and the hole's periodic images are removed by this study's own solution of Komsa and Pasquarello's model, with the layers' calculated optical permittivities. That leaves a lone hole at its nearest interface, with the thick layer on each side going on for ever, and with any layer of under 8.5 Å between them as it is. No layer has free carriers. The PAW files are Ge_d_GW, H and O. VASP's warning from BRMIX comes once, as a charged cell's run starts from neutral atoms' densities, and is harmless there. Where mixing didn't settle, a run went on by direct minimisation, and any error from FEXCP is that first try's.", "known_errors": "Against measurements, this study's HSE06 values (r²SCAN's at metals) were off on average by 0.32 eV (28.4%) in 55 shifts of atoms at interfaces or defects (with the right sign in 50 of the 51 of 0.3 eV or more), 0.33 eV (12.1%) in 16 shifts between layers (with the right sign in 16 of the 16 of 0.3 eV or more) and 0.42 eV (42% of a typical shift of 1 eV) in 38 lines counted from another element's or from a metal's Fermi level. Our marks are 25% with nine right signs in ten for each of the first two groups, and 0.5 eV for the third. By those, the first misses. Without GeO₂'s values, whose miss led us to change Ge's PAW file, the first group was 0.29 eV (26.6%) off, and the first misses. 49 more measured values have no calculated one. A measured peak's assignment to a bonding is itself often inferred, and some were measured on another shell, as Ga's and Ge's 3d. Of the shifts in the first two groups, Ge's 5 were 0.70 eV (39%) off, too small. As a test of the frozen core, HSE06's shifts between gas molecules were set against all-electron ΔSCF in PySCF: Ge 2p was, on average over 4 shifts, 0.04 eV (1%) too large. In r²SCAN, a cell of twice the area moved six shifts in three clean stacks by up to 0.04 eV (4% of a shift of 1 eV), and a 4 × 4 mesh of k-points by up to 0.01. A shift between two layers includes this model's interface dipole. Its error can only be judged from the band offsets, which have the functional's own error too. In our DFT code's HSE06 its barrier for holes from Ge into amorphous GeO₂, as a mean over its interfaces, is 0.70 eV (17%) under the median of 3 laboratories' measurements, which span 0.9 eV.", "conventions": "A shift is positive where the binding energy is higher, and counts from a layer's mean line in the clean stack: Ge 2p from that of the Ge. A mean line is that of the layer's regular inner atoms, with their mean initial state and the mean screening of up to three of them. A shift's initial-state part is that of the core's Kohn–Sham level in the ground state, and its final-state part is the rest, which comes from how the hole is screened. Each binding energy is calculated as a difference from the same line in a gas. A shift uses no measured value. The valence edge of Ge is its bulk's, at the layer's middle in the clean stack, in each functional's own bands, and a crystal's includes spin–orbit coupling. Its distance from this cell's last filled level is our DFT code's, with r²SCAN's for PBEsol. A measurement from the Fermi level is higher by that level's height over the edge. An IAO charge is an atom's charge in our DFT code's intrinsic atomic orbitals, in HSE06, without the hole. Atoms keep their numbers in the clean stack. A depth counts from the plane that divides two layers, which an interface's own atoms can lie on either side of. Both interfaces are Ge(110) under GeO₂.", "mean_lines": [{"line": "Ge 2p", "layer": "Ge", "inner_atoms": 50, "of_which_a_hole_counts_in_the_mean": 1, "shift_eV": "the zero", "Ge 2p binding energy from the valence edge of Ge, less that of gaseous GeH₄ from the vacuum, eV": {"HSE06": -7.54, "r²SCAN": -7.45, "PBEsol": -7.23}, "standard_deviation_of_their_initial_state_shifts_in_PBEsol_eV": 0.03, "slope_of_the_layer's_initial_state_shifts_along_z_in_PBEsol_eV_per_nm": 0.01, "part of the line that is screening by the other layers, in the continuum model, eV": 0.02}, {"line": "Ge 2p", "layer": "amorphous GeO₂", "inner_atoms": 16, "of_which_a_hole_counts_in_the_mean": 3, "shift_eV": {"HSE06": 2.23, "r²SCAN": 2.2, "PBEsol": 2.02}, "Ge 2p binding energy from the valence edge of Ge, less that of gaseous GeH₄ from the vacuum, eV": {"HSE06": -5.31, "r²SCAN": -5.25, "PBEsol": -5.21}, "standard_deviation_of_their_initial_state_shifts_in_PBEsol_eV": 0.07, "slope_of_the_layer's_initial_state_shifts_along_z_in_PBEsol_eV_per_nm": 0.1, "part of the line that is screening by the other layers, in the continuum model, eV": -0.19}], "atoms_with_a_hole": [{"atom": "Ge53", "place": "6.9 Å into the Ge from interface 1", "bonds_angstrom": {"Ge41": 2.446, "Ge64": 2.452, "Ge50": 2.455, "Ge54": 2.458}, "iao_charge": 0.0, "Ge 2p shift, eV": {"HSE06": 0.0, "r²SCAN": 0.0, "PBEsol": 0.0}, "parts_of_PBEsol's_shift_eV": {"initial_state": 0.0, "final_state": 0.0}}, {"atom": "Ge94", "place": "0.9 Å into the Ge from interface 1", "bonds_angstrom": {"H97": 1.53, "Ge91": 2.423, "Ge95": 2.431, "Ge84": 2.435}, "iao_charge": 0.04, "Ge 2p shift, eV": {"HSE06": -0.12, "r²SCAN": -0.09, "PBEsol": -0.11}, "parts_of_PBEsol's_shift_eV": {"initial_state": -0.31, "final_state": 0.2}}, {"atom": "Ge103", "place": "0.9 Å into the amorphous GeO₂ from interface 1", "bonds_angstrom": {"O135": 1.752, "O199": 1.779, "O157": 1.78, "Ge89": 2.439}, "iao_charge": 1.27, "Ge 2p shift, eV": {"HSE06": 1.28, "r²SCAN": 1.26, "PBEsol": 1.12}, "parts_of_PBEsol's_shift_eV": {"initial_state": 0.1, "final_state": 1.02}}, {"atom": "Ge123", "place": "5.6 Å into the amorphous GeO₂ from interface 2", "bonds_angstrom": {"O134": 1.719, "O144": 1.73, "O145": 1.749, "O172": 1.751}, "iao_charge": 1.65, "Ge 2p shift, eV": {"HSE06": 2.2, "r²SCAN": 2.17, "PBEsol": 2.0}, "parts_of_PBEsol's_shift_eV": {"initial_state": 0.05, "final_state": 1.95}}, {"atom": "Ge113", "place": "5.6 Å into the amorphous GeO₂ from interface 2", "bonds_angstrom": {"O165": 1.717, "O188": 1.719, "O160": 1.737, "O186": 1.739}, "iao_charge": 1.69, "Ge 2p shift, eV": {"HSE06": 2.12, "r²SCAN": 2.09, "PBEsol": 1.93}, "parts_of_PBEsol's_shift_eV": {"initial_state": -0.04, "final_state": 1.97}}, {"atom": "Ge104", "place": "5.4 Å into the amorphous GeO₂ from interface 2", "bonds_angstrom": {"O169": 1.734, "O189": 1.736, "O191": 1.736, "O197": 1.743}, "iao_charge": 1.7, "Ge 2p shift, eV": {"HSE06": 2.35, "r²SCAN": 2.31, "PBEsol": 2.12}, "parts_of_PBEsol's_shift_eV": {"initial_state": 0.19, "final_state": 1.93}}, {"atom": "Ge99", "place": "2.0 Å into the amorphous GeO₂ from interface 2", "bonds_angstrom": {"H100": 1.506, "O156": 1.738, "O146": 1.759, "O167": 1.766}, "iao_charge": 1.36, "Ge 2p shift, eV": {"HSE06": 1.53, "r²SCAN": 1.53, "PBEsol": 1.36}, "parts_of_PBEsol's_shift_eV": {"initial_state": -0.25, "final_state": 1.61}}, {"atom": "Ge109", "place": "1.2 Å into the amorphous GeO₂ from interface 2", "bonds_angstrom": {"O136": 1.725, "O202": 1.741, "O167": 1.743, "O170": 1.754}, "iao_charge": 1.61, "Ge 2p shift, eV": {"HSE06": 1.81, "r²SCAN": 1.77, "PBEsol": 1.58}, "parts_of_PBEsol's_shift_eV": {"initial_state": 0.08, "final_state": 1.5}}, {"atom": "Ge4", "place": "0.8 Å into the Ge from interface 2", "bonds_angstrom": {"Ge3": 2.448, "Ge110": 2.454, "Ge13": 2.462, "Ge8": 2.482}, "iao_charge": -0.12, "Ge 2p shift, eV": {"HSE06": 0.1, "r²SCAN": 0.08, "PBEsol": 0.07}, "parts_of_PBEsol's_shift_eV": {"initial_state": -0.01, "final_state": 0.08}}, {"atom": "Ge1", "place": "0.9 Å into the Ge from interface 2", "bonds_angstrom": {"O183": 1.794, "Ge23": 2.448, "Ge3": 2.452, "Ge7": 2.465}, "iao_charge": 0.41, "Ge 2p shift, eV": {"HSE06": 0.43, "r²SCAN": 0.41, "PBEsol": 0.34}, "parts_of_PBEsol's_shift_eV": {"initial_state": 0.03, "final_state": 0.31}}], "agreement_of_the_functionals_on_those_shifts": {"margin": 0.1, "all methods": {"on_each_atom's_sign": {"agree": 7, "disagree": 0, "too_close_to_tell": 3}, "on_each_pair's_order": {"agree": 42, "disagree": 0, "too_close_to_tell": 3}}, "r²SCAN against HSE06": {"on_each_atom's_sign": {"agree": 7, "disagree": 0, "too_close_to_tell": 3}, "on_each_pair's_order": {"agree": 42, "disagree": 0, "too_close_to_tell": 3}, "mean_difference": -0.017, "mean_absolute_difference_as_percent_of_the_mean_size": 1.9, "mean_absolute_difference_in_changes_between_atoms_as_percent_of_their_mean_size": 2.1}, "PBEsol against HSE06": {"on_each_atom's_sign": {"agree": 8, "disagree": 0, "too_close_to_tell": 2}, "on_each_pair's_order": {"agree": 43, "disagree": 0, "too_close_to_tell": 2}, "mean_difference": -0.129, "mean_absolute_difference_as_percent_of_the_mean_size": 11.0, "mean_absolute_difference_in_changes_between_atoms_as_percent_of_their_mean_size": 9.5}}, "PBEsol's initial-state shifts of all the Ge atoms, with no hole": [{"layer": "Ge", "bonded_to": "four Ge", "atoms": 74, "mean_eV": -0.01, "range_eV": [-0.13, 0.08]}, {"layer": "Ge", "bonded_to": "three Ge and one H", "atoms": 2, "mean_eV": -0.3, "range_eV": [-0.31, -0.29]}, {"layer": "Ge", "bonded_to": "three Ge and one O", "atoms": 20, "mean_eV": 0.04, "range_eV": [-0.13, 0.22]}, {"layer": "Ge", "bonded_to": "three O and one Ge", "atoms": 2, "mean_eV": 0.03, "range_eV": [-0.04, 0.1]}, {"layer": "amorphous GeO₂", "bonded_to": "three O and one H", "atoms": 1, "mean_eV": -0.25}, {"layer": "amorphous GeO₂", "bonded_to": "four O", "atoms": 28, "mean_eV": 0.07, "range_eV": [-0.17, 0.29]}], "median minutes for one hole on 32 CPUs, with each functional starting from the last one's orbitals": {"PBEsol": 7.4, "r²SCAN": 7.9, "HSE06": 57.7}, "run_times": ["single points of the ground state in VASP, in PBEsol, then r²SCAN, then HSE06 (202 atoms): 4,820 s on 32 vCPUs (AMD EPYC).", "single points with a core hole in VASP, in PBEsol, then r²SCAN, then HSE06, 10 runs (202 atoms): 3,273 to 5,187 s each on 32 vCPUs (AMD EPYC, Intel Xeon)."]}